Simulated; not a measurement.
{"formula": "DyH3", "space_group": "P-3c1", "property": "electric field gradients and quadrupole couplings", "method": {"name": "r²SCAN", "program": "our DFT code", "known_error": "In our tests on 74 crystals, 83 quadrupole couplings of various elements lay typically 10% from the measured ones, and within 25% four times in five, though small ones can be far off."}, "notes": ["The gradients are for atoms at rest. Vzz is the tensor's principal value of largest size. A coupling is the size of eQVzz/h, for the isotope's tabulated quadrupole moment Q (Stone, IAEA, INDC(NDS)-0833, 2021). A site's number counts its element's sites in the structure's order.", "In our tests on five metals of lanthanides with 4f in the core, each relaxed in both codes, our DFT code's and VASP's gradients at atoms other than the lanthanide and Pt differed by up to a quarter, and small ones and their asymmetries by more.", "Our tests had no ²H.", "Any hyperfine field from the 4f moments of Dy is left out.", "The remaining notes are on the crystal's structure and ground state.", "Dy is calculated as trivalent, with its 4f electrons held in the core, so their moment and levels are left out. Its PAW file is pslibrary's, regenerated with an added f projector that was set by agreement with VASP."], "caution": "Some of these results are doubtful; see the notes after them.", "values": {"sites": {"Dy": {"Vzz_1e21_V_per_m2": null}, "H1": {"Vzz_1e21_V_per_m2": -0.61, "asymmetry": 0.0, "Vzz_axis": "along c", "isotope": "2H", "quadrupole_coupling_size_MHz": 0.042, "highest_NQR_line_MHz": 0.032}, "H2": {"Vzz_1e21_V_per_m2": -0.55, "asymmetry": 0.0, "Vzz_axis": "along c", "isotope": "2H", "quadrupole_coupling_size_MHz": 0.038, "highest_NQR_line_MHz": 0.029}, "H3": {"Vzz_1e21_V_per_m2": -0.22, "asymmetry": 0.86, "Vzz_axis": "at 68° to the line to its nearest atom, an H", "isotope": "2H", "quadrupole_coupling_size_MHz": 0.015, "highest_NQR_line_MHz": 0.014}}}, "structure": {"cell": {"a": 6.312, "c": 6.585}, "sites": [["Dy", "6f", 0.3373, 0, 0.25], ["H", "2a", 0, 0, 0.25], ["H", "4d", "1/3", "2/3", 0.1873], ["H", "12g", 0.0313, 0.3523, 0.9089]], "relaxed_in": "r²SCAN", "starting_structure": "a calculated one from the Materials Project"}, "ground_state": {"method": "r²SCAN", "program": "our DFT code", "energy_above_hull_meV_per_atom": 0, "magnetic_order_without_4f_moments": "none"}, "notes_on_the_results": {"notes": ["In 10²¹ V/m², Vzz comes out as +7.72 (asymmetry 0.12) at Dy. That isn't given as a value, since the 4f electrons are frozen as a round shell, which leaves out their own gradient.", "Where the asymmetry is near 1, Vzz's sign and axis say little.", "The remaining notes are on the crystal's structure and ground state.", "The ground state's bands, in r²SCAN, touch or overlap only slightly, and that functional can close a real gap."]}, "run_times": {"this_property": ["Our DFT code, r²SCAN single point with electric field gradients, 2 runs (24 atoms): 6 s (486 k-points) and 10 s (10×10×10 k-mesh) on 16 vCPUs (AMD EPYC)."]}}